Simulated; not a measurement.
{"formula": "La2Mg", "space_group": "I4/mmm", "property": "magnetic moments under pressure", "method": {"name": "r²SCAN, from cells of slightly less and more volume with the shape and atoms relaxed, at 0 K", "program": "dft", "known_error": "In our tests of r²SCAN on three strongly magnetic metals, the net moment's fall with pressure was within 12% of the measured one in two of them, but three times too small in YFe₂, and in 29 crystals whose d ln m/d ln V was 1 or more, another meta-GGA found no magnetic order in half, and typically differed by a factor of two in the rest."}, "notes": ["The remaining notes are on the crystal's structure and ground state.", "r²SCAN can give a metal moments that are too large, or that the real one lacks, and can choose the wrong order."], "caution": "The crystal's structure or ground state is in some doubt; see the notes after the results.", "values": {"log_moment_slope_with_log_volume": 1.15, "hydrostatic_bulk_modulus_GPa": 29.5}, "structure": {"cell": {"a": 3.983, "c": 12.831}, "sites": [["La", "4e", 0, 0, 0.3467], ["Mg", "2a", 0, 0, 0]], "relaxed_in": "r²SCAN", "starting_structure": "a calculated one from the Alexandria database"}, "ground_state": {"method": "r²SCAN", "program": "dft", "energy_above_hull_meV_per_atom": 7, "magnetic_order": "ferromagnetic", "kind_of_order_is_decided_in_this_method": false}, "notes_on_the_results": {"notes": ["With 2% less and more volume (steps of 0.02 in ln V), and the shape and atoms relaxed, in the same magnetic order, the pressure changes by +0.60 and −0.58 GPa, which is a bulk modulus of 29.5 GPa. Each 1% of volume changes a by 0.29% and c by 0.42%.", "The integral of the spin density's size, which is 0.40 μB per atom, changes by −2.46% when squeezed and by +2.13% when stretched, so d ln m/d ln V is 1.15. The net moment changes by −0.013 and +0.011 μB per formula unit.", "The remaining notes are on the crystal's structure and ground state.", "Learned potentials relaxed some other structures of this formula and put them higher, and DFT didn't calculate them, so one may still be lower."]}, "run_times": {"this_property": ["r²SCAN relaxation in a fixed cell, 5 runs (3 atoms, 2,304 k-points, spin-polarised): from 9 s (3 steps) to 17 s (1 step) on 16 vCPUs, summing to 63 s."]}}